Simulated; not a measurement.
{"formula": "Ba3ZrV2O9", "space_group": "C2", "property": "relaxed structure and formation energy", "method": {"name": "r²SCAN+U (U = 1 eV on V)", "program": "dft", "known_error": "On oxides and halides with a U in our tests, it missed measured formation enthalpies by 0.03 eV per atom and volumes by 1% on average. Its competing phases and elements may have used any of our builds. Put on one zero, their energies agreed within 0.13 meV per atom in nine of ten, but about one magnetic run in fifty ended in another state."}, "notes": ["A learned potential took the relaxation's first steps, and DFT finished it. No distortion of lower symmetry was looked for, except any that an order of spins or orbitals brings, so the crystal may be unstable against one.", "The hull is built from a list of measured and predicted phases of these elements, in the same method. Most of those were relaxed by a learned potential and then loosely by DFT, which in a few left the potential's cell as it was.", "The energies of the metals with a U, and of O₂, F₂ and Cl₂, each have a shift that is fitted to measured formation enthalpies.", "A label such as Ba1 counts that element's sites, in the structure's order.", "Our list of phases has no other structure of this formula, so none was compared.", "Its gap is called direct or indirect in the zone of the magnetic cell, which is twice as large as the crystal's primitive cell and folds its bands.", "In our tests on six oxides and oxyhalides of Ti or V with one d electron, the gap in r²SCAN with a U was 0.1 to 0.7 eV too narrow in three, but about 0.8 too wide in the three whose measured gaps are only 0.1 to 0.2 eV.", "r²SCAN+U can choose the wrong magnetic order, or give one to a crystal that really has none.", "A U can give moments to a compound with one d electron that really has none, as it does the metal SrVO₃, and VO₂, whose ions really pair.", "With a U, an order of the d orbitals can distort a crystal far more than it really does."], "caution": "Some of these results are doubtful; see the notes after them.", "values": {"formation_energy_eV_per_atom": -3.153, "energy_above_hull_meV_per_atom": 45, "band_gap_eV": 1.12, "gap_is_direct": true, "least_direct_gap_eV": 1.12, "density_g_per_cm3": 6.25, "volume_Å3_per_atom": 13.28, "magnetic_order": "antiferromagnetic", "kind_of_order_is_decided_in_this_method": true, "net_moment_μB_per_formula_unit": 0.0, "dimensions_of_bonding": 3, "is_polar": true, "nearest_neighbours_Å": {"V–O": 1.8, "Zr–O": 2.09, "Ba–O": 2.78}, "neighbours": {"Ba1 and Ba2": "12 O at 2.78 to 2.94 Å [BaO₁₂ cuboctahedron]", "Zr": "6 O (4 at 2.09 and 2 at 2.12 Å) [ZrO₆ octahedron]", "V": "6 O at 1.80 to 2.26 Å [VO₆ octahedron, uneven bonds, angles 84 to 96°]", "O1": "2 V at 2.01 Å (175° apart) and 4 Ba (1 at 2.81, 2 at 2.82 and 1 at 2.89 Å)", "O2, O3 and O4": "1 V at 1.90 to 2.02 Å, 1 Zr at 2.09 to 2.12 Å (V–O–Zr 176 to 178°) and 4 Ba at 2.84 to 2.93 Å", "O5": "2 V at 1.80 and 2.26 Å (172° apart) and 4 Ba at 2.78 to 2.94 Å"}, "shortest_distances_of_other_pairs_Å": {"Ba–V": 3.44, "Ba–Zr": 3.51, "Zr–V": 4.0}, "lowest_mixture_of_other_formulas": [{"formula": "Ba3V2O8", "space_group": "R-3m", "share_of_atoms": 0.562, "formation_energy_eV_per_atom": -3.077, "structure_is_from": "the Materials Project"}, {"formula": "BaZrO3", "space_group": "Pm-3m", "share_of_atoms": 0.333, "formation_energy_eV_per_atom": -3.685, "structure_is_from": "the Materials Project"}, {"formula": "BaV10O15", "space_group": "Cmce", "share_of_atoms": 0.094, "formation_energy_eV_per_atom": -2.559, "structure_is_from": "the Materials Project"}, {"formula": "V", "share_of_atoms": 0.011}], "energy_above_that_mixture_meV_per_atom": 45}, "structure": {"cell": {"a": 9.952, "b": 5.704, "c": 7.016, "beta": 90.56}, "sites": [["Ba", "2a", 0, 0, 0], ["Ba", "4c", 0.1667, 0.4995, 0.3278], ["Zr", "2b", 0, 0.9982, 0.5], ["V", "4c", 0.1635, 0.4904, 0.8353], ["O", "2a", 0, 0.507, 0], ["O", "4c", 0.0841, 0.2593, 0.6739], ["O", "4c", 0.089, 0.7409, 0.6792], ["O", "4c", 0.1715, 0, 0.3305], ["O", "4c", 0.2459, 0.2852, 0.9919]], "relaxed_in": "r²SCAN+U (U = 1 eV on V)", "before_relaxation": {"source": "a calculated one from the Alexandria database", "space_group": "P-3m1", "cell": {"a": 5.798, "c": 7.039}, "sites": [["Ba", "1a", 0, 0, 0], ["Ba", "2d", "1/3", "2/3", 0.3259], ["Zr", "1b", 0, 0, 0.5], ["V", "2d", "1/3", "2/3", 0.8383], ["O", "3e", 0.5, 0, 0], ["O", "6i", 0.1721, 0.8279, 0.6762]]}}, "notes_on_the_results": {"notes": ["The crystal's relaxation began in space group P-3m1 with 15 atoms in the primitive cell, and didn't keep that symmetry.", "Through its 12 O, Ba1 shares faces with 6 Ba, 2 Zr and 6 V, and corners with 12 Ba. Through its 12 O, Ba2 shares faces with 6 Ba, 3 Zr and 5 V, and corners with 12 Ba. Through its 6 O, Zr shares faces with 8 Ba, and corners with 6 V. Through its 6 O, V shares faces with 8 Ba, and corners with 3 Zr and 3 V (V–O–V 172 to 175°).", "The formation energy is relative to bcc Ba, ω-Zr (not its usual form), V's fitted energy and O₂'s fitted energy.", "The lowest calculated mixture of competing phases rests on the fitted energy of V, with which that metal's compounds are usually off by 0.1 eV for each of its atoms, and seldom by over 0.3. Alloys and other metal-rich compounds of V are left out in r²SCAN+U, and one of them might lower the mixture.", "Occupations of the d shells' natural orbitals, out of 1 for each spin, with U = 1 eV on V: V, majority 0.97, 0.36, 0.27, 0.26, 0.24 and minority 0.31, 0.26, 0.20 × 2, 0.13.", "The electrons with a U may settle in several states, and this is the lowest that a search found in this cell. The orbitals with a U have less symmetry than the starting structure, and the atoms were free to follow."]}, "run_times": {"relaxation_and_ground_state": ["The learned potential PET-OMat, first guess at the structure, which DFT may not use (15 atoms): 8 s on 4 vCPUs (Intel Xeon).", "r²SCAN+U single point, 10 runs: from 17 s (15 atoms, 4×4×4 k-mesh, spin-polarised) to 46 s (15 atoms, 90 k-points, spin-polarised, light settings) on 4 vCPUs (AMD EPYC), summing to 4.3 min.", "r²SCAN+U single point, 17 runs (spin-polarised): from 15 s (15 atoms, 96 k-points, light settings) to 72 s (30 atoms, 120 k-points) on 16 vCPUs (AMD EPYC), summing to 8.8 min.", "r²SCAN+U search for the lowest filling of the orbitals, 3 runs (spin-polarised, light settings): from 51 s (30 atoms, 9 k-points) to 2.0 min (15 atoms, 18 k-points) on 4 vCPUs (AMD EPYC), summing to 4.0 min.", "r²SCAN+U relaxation, 2 runs (15 atoms, spin-polarised): 31 s (84 k-points, 8 steps) and 92 s (243 k-points, 11 steps) on 16 vCPUs (AMD EPYC).", "r²SCAN+U single point with band energies, 3 runs (30 atoms, 120 k-points, spin-polarised): from 47 s (bands at 20 k-points) to 1.7 min (bands at 75 k-points) on 16 vCPUs (AMD EPYC), summing to 3.4 min.", "Together these used 4.4 vCPU-hours."]}}